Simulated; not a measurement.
{"formula": "RuGa2", "space_group": "Fddd", "property": "Seebeck coefficient against doping and temperature", "of": {"carriers": "electrons"}, "method": {"name": "Boltzmann equation at a constant relaxation time, on HSE06's bands with spin–orbit coupling, as our own script fitted them to its levels and r²SCAN's", "program": "The DFT code and BoltzTraP2 26.3.1", "known_error": "In our tests on 16 doped crystals with gaps under 1 eV in r²SCAN, it missed 66 measured coefficients by 20 μV/K in the median, and nine in ten by under 70."}, "notes": ["BoltzTraP2 interpolated the bands from 460 k-points that symmetry leaves distinct, and misses further points near the edges by about 1 meV.", "In an intermetallic compound of a transition metal, HSE06 can make the gap far too wide.", "Each mass is that of one parabolic band with as many electrons and the same conductivity or Seebeck coefficient. Those are of the electrons alone, and count the undoped crystal's own among them.", "The values without an axis are for grains of all orientations side by side.", "While one sign of carrier conducts, the coefficient depends on how the relaxation time changes with energy, and not on its length. The second set of values has scattering in proportion to the density of states, which in doped crystals missed measurements by more, nearly always falling short, and sometimes had the wrong sign.", "Doping only moves the Fermi level in the static crystal's bands, which is crude at 10²¹ per cm³. Phonon drag and polarons are left out, and whether the crystal can be so doped or so heated isn't calculated.", "The remaining notes are on the crystal's structure and ground state.", "In an intermetallic compound, boride, carbide or silicide of a transition metal, the gap in r²SCAN can be too wide as well as too narrow."], "caution": "Some of these results are doubtful; see the notes after them.", "structure": {"origin_choice": 2, "cell": {"a": 4.726, "b": 8.186, "c": 8.682}, "sites": [["Ru", "8a", 0.125, 0.125, 0.125], ["Ga", "16f", 0.125, 0.4556, 0.125]], "relaxed_in": "r²SCAN", "starting_structure": "a calculated one from the Materials Project"}, "values": {"net_doping_per_cm3": [1e+18, 1e+19, 1e+20, 1e+21], "seebeck_coefficient_microvolt_per_K": {"300 K": [-694, -496, -299, -117], "600 K": [-352, -568, -377, -185], "900 K": [219, -237, -417, -229]}, "seebeck_coefficient_with_scattering_by_density_of_states_microvolt_per_K": {"300 K": [-665, -467, -274, -107], "600 K": [546, -189, -349, -163], "900 K": [305, 378, -112, -191]}, "seebeck_coefficient_by_axis_microvolt_per_K": {"a": {"300 K": [-711, -513, -316, -141], "600 K": [-91, -585, -402, -205], "900 K": [290, -60, -424, -236]}, "b": {"300 K": [-702, -503, -306, -118], "600 K": [-467, -572, -378, -184], "900 K": [160, -328, -420, -228]}, "c": {"300 K": [-682, -484, -287, -105], "600 K": [-474, -556, -362, -172], "900 K": [156, -327, -411, -224]}}, "conductivity_over_relaxation_time_1e18_per_ohm_m_s": {"300 K": [0.014, 0.14, 1.4, 15], "600 K": [0.023, 0.15, 1.5, 16], "900 K": [0.35, 0.27, 1.7, 17]}, "conductivity_over_relaxation_time_by_axis_1e18_per_ohm_m_s": {"a": {"300 K": [0.0076, 0.077, 0.78, 9.4], "600 K": [0.021, 0.1, 1.1, 12], "900 K": [0.48, 0.27, 1.3, 14]}, "b": {"300 K": [0.014, 0.14, 1.4, 16], "600 K": [0.022, 0.16, 1.7, 18], "900 K": [0.27, 0.26, 1.8, 19]}, "c": {"300 K": [0.019, 0.19, 1.9, 19], "600 K": [0.025, 0.19, 1.9, 19], "900 K": [0.29, 0.28, 2.0, 20]}}, "undoped_seebeck_coefficient_microvolt_per_K": {"600 K": 372, "900 K": 251}, "undoped_seebeck_coefficient_with_scattering_by_density_of_states_microvolt_per_K": {"600 K": 450, "900 K": 291}, "undoped_seebeck_coefficient_by_axis_microvolt_per_K": {"a": {"600 K": 445, "900 K": 302}, "b": {"600 K": 310, "900 K": 207}, "c": {"600 K": 296, "900 K": 204}}, "undoped_conductivity_over_relaxation_time_1e18_per_ohm_m_s": {"600 K": 0.034, "900 K": 0.4}, "undoped_conductivity_over_relaxation_time_by_axis_1e18_per_ohm_m_s": {"a": {"600 K": 0.05, "900 K": 0.56}, "b": {"600 K": 0.025, "900 K": 0.3}, "c": {"600 K": 0.027, "900 K": 0.32}}, "undoped_carriers_of_each_sign_per_cm3": {"600 K": 2.2e+17, "900 K": 2.7e+18}, "fermi_level_above_the_conduction_band_bottom_eV": {"300 K": [-0.14, -0.08, -0.02, 0.08], "600 K": [-0.33, -0.21, -0.09, 0.06], "900 K": [-0.45, -0.36, -0.18, 0.02]}, "conductivity_mass_in_electron_masses": {"300 K": [2.1, 2.1, 2.1, 1.9], "600 K": [1.8, 1.8, 1.8, 1.7], "900 K": [1.7, 1.7, 1.7, 1.6]}, "seebeck_mass_in_electron_masses": {"300 K": [4.7, 4.7, 4.7, 4.4], "600 K": [4.4, 4.4, 4.4, 4.2], "900 K": [4.2, 4.2, 4.2, 4.1]}, "highest_power_factor_over_relaxation_time_1e10_W_per_m_K2_s": {"300 K": 20, "600 K": 56, "900 K": 91}, "doping_at_that_power_factor_per_cm3": {"300 K": 9e+20, "600 K": 1e+21, "900 K": 1e+21}, "seebeck_coefficient_at_that_power_factor_microvolt_per_K": {"300 K": -125, "600 K": -185, "900 K": -229}, "gap_of_these_bands_eV": 0.59}, "ground_state": {"method": "r²SCAN", "program": "dft", "energy_above_hull_meV_per_atom": 0, "magnetic_order": "none"}, "notes_on_the_results": {"notes": ["The bands are r²SCAN's, corrected by a fit to HSE06's own levels at 60 k-points. Near the edges the fit misses a point that is left out of it by about 8 meV, on average.", "The bands have a gap of 0.59 eV, against a gap of 0.27 eV in r²SCAN with spin–orbit coupling. HSE06 was made self-consistent on a thin k-mesh, which can widen a narrow gap by about 0.05 eV.", "Within 0.3 eV of their bottom, the conduction bands have minima at a point near k = (0.69, 0, 0) (2 valleys). Here k is in the reciprocal axes of the conventional cell. Valleys with a barrier of under 15 meV between them count as one.", "The undoped crystal's own electrons and holes change the coefficient by 10 μV/K or more up to 10¹⁸ per cm³ at 600 K and up to 10¹⁹ at 900 K, and the second set's often at heavier doping and lower temperature too. Those values, of which some even have their sign reversed, hang on the gap, and on giving electrons and holes the same relaxation time.", "The undoped values hang on the gap, and the coefficient above all on the assumption that electrons and holes have the same relaxation time. At 300 K the gap is too wide for the sums to give them.", "The highest power factor is sought among the dopings of 10¹⁷ to 10²¹ per cm³ that give the coefficient the carriers' own sign, and leave the Fermi level within 0.5 eV of the gap. At 600 and 900 K it is still rising at one of those limits."]}, "run_times": {"this_property": ["r²SCAN+SOC single point with band energies, 5 runs (6 atoms, 6×6×6 k-mesh): from 11 s (bands at 95 k-points) to 19 s (bands at 127 k-points) on 16 vCPUs (AMD EPYC), summing to 65 s.", "r²SCAN+SOC single point with band energies, 2 runs (6 atoms, 6×6×6 k-mesh): 14 s (bands at 12 k-points) and 14 s (bands at 26 k-points) on 4 vCPUs (AMD EPYC).", "Gaussian-process model of a hybrid's correction to the bands, 3 runs: 1 to 2 s each on 4 vCPUs (AMD EPYC), summing to 4 s.", "HSE06+SOC single point with band energies, 2 runs (6 atoms, 45 k-points, light settings): 56 s (bands at 20 k-points) and 58 s (bands at 28 k-points) on 16 vCPUs (AMD EPYC).", "BoltzTraP2, band interpolation and Boltzmann transport (6 atoms, 5 bands, 460 irreducible k-points): 9 s on 4 vCPUs (AMD EPYC).", "BoltzTraP2, band interpolation and search for valleys (6 atoms, 5 bands, 460 irreducible k-points): 6 s on 4 vCPUs (AMD EPYC).", "Together these used 51 vCPU-minutes."]}}